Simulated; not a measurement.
{"formula": "C9H8ClCoN3O3", "space_group": "Cc", "property": "band gap", "method": {"name": "HSE06, without phonons or spin–orbit coupling", "program": "dft", "known_error": "In our tests on 44 magnetic insulators of 3d metals, HSE06 missed the measured gap, mostly an edge of absorption, by 0.7 eV on average, and was usually too wide."}, "notes": ["The least direct gap is taken within one spin.", "Excitations within a partly filled d shell can absorb light far below this gap.", "Coordinates of k are in the reciprocal axes of the conventional cell.", "The remaining notes are on the crystal's structure and ground state.", "r²SCAN+rVV10 can choose the wrong magnetic order, or give one to a crystal that really has none."], "caution": "The crystal's structure or ground state is in some doubt; see the notes after the results.", "values": {"band_gap_eV": 3.54, "gap_type": "between opposite spins", "valence_top_at": "Γ", "conduction_bottom_at": "zone-boundary point k = (0.5, 0.5, 0)", "least_direct_gap_eV": 3.57, "least_direct_gap_at": "Γ"}, "structure": {"cell": {"a": 8.592, "b": 19.261, "c": 6.638, "beta": 97.97}, "sites": [["Co", "4a", -0.0015, 0.2045, 0.0092], ["C", "4a", 0.0356, 0.4174, 0.1281], ["C", "4a", 0.0395, 0.0456, 0.9875], ["C", "4a", 0.0685, 0.3466, 0.1296], ["C", "4a", 0.1201, 0.0169, 0.4918], ["C", "4a", 0.205, 0.3065, 0.2238], ["C", "4a", 0.268, 0.1088, 0.0041], ["C", "4a", 0.2839, 0.0155, 0.5094], ["C", "4a", 0.3577, 0.0493, 0.0157], ["C", "4a", 0.3815, 0.0772, 0.5337], ["O", "4a", 0.0946, 0.2294, 0.739], ["O", "4a", 0.2002, 0.2417, 0.1903], ["O", "4a", 0.3113, 0.3387, 0.3346], ["N", "4a", 0.111, 0.1075, 0.9944], ["N", "4a", 0.3331, 0.1428, 0.4825], ["N", "4a", 0.4456, 0.1893, 0.5376], ["H", "4a", 0.0551, 0.0653, 0.4863], ["H", "4a", 0.0342, 0.2218, 0.6052], ["H", "4a", 0.1111, 0.4584, 0.1946], ["H", "4a", 0.1731, 0.2656, 0.7331], ["H", "4a", 0.232, 0.1598, 0.3988], ["H", "4a", 0.3218, 0.1597, 0.0062], ["H", "4a", 0.4127, 0.4528, 0.4798], ["H", "4a", 0.4841, 0.0536, 0.0279], ["Cl", "4a", 0.3958, 0.3261, 0.8208]], "relaxed_in": "r²SCAN+rVV10", "starting_structure": "a measured one from the Crystallography Open Database"}, "ground_state": {"method": "r²SCAN+rVV10", "program": "dft", "energy_above_hull_meV_per_atom": 202, "band_gap_eV": 1.58, "magnetic_order": "ferromagnetic", "kind_of_order_is_decided_in_this_method": false}, "notes_on_the_results": {"notes": ["The valence top is in the minority spin, and the conduction bottom in the other.", "The remaining notes are on the crystal's structure and ground state.", "The magnetic order is undecided, since the lowest states are too close to rank with confidence.", "The gap depends on the order: in r²SCAN+rVV10 and on the same k-points, another state, with opposed spins and no net moment, has a gap that is 0.07 eV wider."]}, "run_times": {"this_property": ["HSE06 single point with band energies (50 atoms, 20 k-points, bands at 3 k-points, spin-polarised): 2.1 min on 32 vCPUs (AMD EPYC)."]}}